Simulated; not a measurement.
{"formula": "SrRhTeO6", "space_group": "P-31c", "property": "dielectric response", "method": {"name": "r²SCAN finite displacements for the vibrations and the Born charges, by forces and Berry phases, and HSE06 perturbation theory for the electronic permittivity, at 0 K, in its magnetic order and averaged over that order's domains", "program": "dft", "known_error": "In our tests of this method on magnetic insulators in which HSE06 gave a value, most of them with a U, the electronic permittivity was typically 5% from the measured one (12 crystals, whose mean errors reached 10%), and the static one typically 7% (15, many measured at room temperature, whose mean errors reached 21%), but no tested crystal had a moment on a 4d or 5d metal."}, "notes": ["Perturbation theory here doesn't take r²SCAN with spin, so the electronic permittivity is HSE06's, on the same structure.", "The indices and the reflectance, at normal incidence, hold well below the gap and above the vibrations, and the polarisability is by Clausius and Mossotti's relation. A single permittivity is a mean over directions, and the single index and the reflectance follow from the mean electronic permittivity. The principal indices are listed lowest first, and the birefringence is their spread.", "Tensors have x along a and y in the plane of a and b, and a Born tensor is that of the atom at its site's listed position, with a row for each direction of the field.", "The listed frequencies are harmonic, at Γ and transverse, with each degenerate set given once. Stability away from Γ wasn't calculated.", "The values leave out spin–orbit coupling.", "The remaining notes are on the crystal's structure and ground state.", "The magnetic orders were compared without spin–orbit coupling, which is strong on Rh, and can change which is lowest.", "r²SCAN can choose the wrong magnetic order, or give one to a crystal that really has none."], "caution": "Some of these results are doubtful; see the notes after them.", "structure": {"cell": {"a": 5.209, "c": 10.8}, "sites": [["Sr", "2b", 0, 0, 0], ["Rh", "2c", "1/3", "2/3", 0.25], ["Te", "2d", "2/3", "1/3", 0.25], ["O", "12i", 0.0073, 0.3778, 0.6494]], "relaxed_in": "r²SCAN", "starting_structure": "a calculated one from the Alexandria database"}, "values": {"static_permittivity": 9.97, "electronic_permittivity": 4.1, "ionic_permittivity": 5.87, "refractive_index": 2.03, "principal_refractive_indices": [1.74, 2.154, 2.154], "birefringence": 0.414, "reflectance_below_the_gap": 0.115, "electronic_polarisability_Å3_per_formula_unit": 15.4, "static_permittivity_tensor": [[11.6, 0, 0], [0, 11.6, 0], [0, 0, 6.71]], "electronic_permittivity_tensor": [[4.64, 0, 0], [0, 4.64, 0], [0, 0, 3.03]], "born_charges_e": [{"site": "Sr", "mean": 2.8, "tensor": [[2.46, 0.13, 0], [-0.13, 2.46, 0], [0, 0, 3.48]]}, {"site": "Rh", "mean": 2.94, "tensor": [[3.55, 0, 0], [0, 3.55, 0], [0, 0, 1.73]]}, {"site": "Te", "mean": 4.92, "tensor": [[6.32, 0, 0], [0, 6.32, 0], [0, 0, 2.14]]}, {"site": "O", "mean": -1.78, "tensor": [[-2.58, -0.58, 0.54], [-0.24, -1.53, -0.2], [0.38, -0.33, -1.22]]}], "infrared_active_frequencies_cm-1": [109, 126, 142, 197, 212, 252, 300, 326, 473, 533, 557, 569, 626, 664], "permittivity_that_each_adds": [0.01, 1.35, 0.93, 0.0, 0.27, 0.08, 0.98, 0.02, 1.75, 0.09, 0.0, 0.12, 0.22, 0.05], "other_optical_frequencies_cm-1": [64, 96, 185, 193, 225, 257, 286, 298, 306, 329, 477, 536, 554, 578, 598, 599, 670, 670, 672, 692], "highest_polar_longitudinal_frequency_cm-1": 695}, "ground_state": {"method": "r²SCAN", "program": "dft", "energy_above_hull_meV_per_atom": 9, "magnetic_order": "ferromagnetic", "kind_of_order_is_decided_in_this_method": false}, "notes_on_the_results": {"notes": ["Of the 5.87 that the ions add to the mean permittivity, 1.75 comes from the vibration at 473 cm⁻¹ (kinetic energy 85% O and 13% Rh), 1.35 from that at 126 cm⁻¹ (78% Sr) and 0.98 from that at 300 cm⁻¹ (80% O and 19% Te). The polar vibrations' mean frequency, weighted by what each adds and taken over inverse squares, is 192 cm⁻¹.", "The lowest optical vibration's kinetic energy is 39% Te, 32% Rh and 29% O, and the highest one's 78% O and 13% Rh.", "Where the gap without exact exchange is narrow or closed, as it is here, HSE06's electronic permittivity can be far off.", "The structure's symmetry forbids piezoelectricity.", "For comparison, the crystal was relaxed again and calculated wholly in PBEsol, with a U of 3.5 eV on Rh. Its volume there is 0.8% smaller. Its gap on the k-mesh is then 0.68 eV. That gives a mean electronic permittivity of 5.17 and a static one of 11.5, with the lowest vibration at 63 cm⁻¹. That relaxation, and any run in PBEsol with phonons or Berry phases, count in this record's times, but not in its values.", "The remaining notes are on the crystal's structure and ground state.", "The magnetic order is undecided, since the lowest states are too close to rank with confidence.", "The gap depends on the order: in r²SCAN and on the same k-points, another state, with opposed spins and no net moment, has a gap that is 0.10 eV wider.", "A distortion to a lower symmetry strains the crystal by up to 1.5% and shifts atoms by up to 0.04 Å, which is averaged out in the structure that is given.", "Without a U, the gap in r²SCAN of a compound with moments on an open d shell can be several times too narrow."]}, "run_times": {"this_property": ["r²SCAN finite-difference Γ-point phonons with their ground state (18 atoms, 147 k-points, spin-polarised): 9.5 min on 16 vCPUs (AMD EPYC).", "r²SCAN single point with Berry-phase polarisation, 30 runs (18 atoms, 196 k-points, spin-polarised): 22 to 52 s each on 16 vCPUs, summing to 18 min.", "HSE06 single point (18 atoms, 30 k-points, spin-polarised): 33 s on 16 vCPUs (AMD EPYC).", "HSE06 DFPT permittivity and Born charges with their ground state (18 atoms, 30 k-points, further k-points of its own for the field's response, spin-polarised): 9.4 min on 32 vCPUs (Intel Xeon).", "PBEsol+U single point, 4 runs (18 atoms, spin-polarised): from 12 s (24 k-points, light settings) to 22 s (42 k-points) on 4 vCPUs (AMD EPYC), summing to 68 s.", "PBEsol+U single point (18 atoms, 192 k-points, spin-polarised): 17 s on 16 vCPUs (AMD EPYC).", "PBEsol+U search for the lowest filling of the orbitals, 2 runs (18 atoms, 12 k-points, spin-polarised, light settings): 11 to 86 s each on 4 vCPUs (AMD EPYC).", "PBEsol+U relaxation, 2 runs (18 atoms, spin-polarised): 14 s (147 k-points, 2 steps) and 27 s (75 k-points, 10 steps) on 16 vCPUs (AMD EPYC).", "PBEsol+U single point with band energies, 2 runs (18 atoms, 147 k-points, spin-polarised): 14 s (bands at 10 k-points) and 29 s (bands at 153 k-points) on 16 vCPUs (AMD EPYC).", "PBEsol+U DFPT Γ-point phonons, permittivity and Born charges with their ground state (18 atoms, 147 k-points, further k-points of its own for the field's response, spin-polarised): 5.6 min on 16 vCPUs (Intel Xeon).", "Together these used 15 vCPU-hours."]}}